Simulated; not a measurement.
{"formula": "C12H10MgO5S", "space_group": "C2/c", "property": "point defect", "of": {"defect": "O vacancy", "site": ["O", "8f", 0.0213, 0.2396, 0.9747]}, "method": {"name": "r²SCAN+rVV10 supercell at one k-point, searched from several starting structures in PBEsol, corrected for its size, and set against HSE06's band edges", "program": "VASP 6.6.1, with our DFT code for the band edges and the permittivity, and pydefect 0.10.1 for the correction", "known_error": "Seven anion vacancies' levels were 0.6 eV from measured ones on average; formation energies were 0.5 eV off for Schottky and Frenkel pairs, nearly all in halides, and a like calculation of neutral oxygen vacancies was 0.8 eV off."}, "notes": ["Charges from +2 to −2 were calculated, in a supercell of 116 atoms whose images lie 11.4 Å apart. There, at one mean-value k-point, away from Γ, VASP relaxed 15 defect structures with PBEsol, and then, with r²SCAN+rVV10, the best at each charge that the defect held. A relaxation stops, often at its first step in the second functional, once it is predicted to gain under 4 meV more in the first or 8 meV in the second, and that gain is counted. One that runs out of steps may have up to 50 meV left. The size correction (after Kumagai and Oba) uses a static permittivity of 3.4 to 4.6 by axis. Of three sites it is on the one that is lowest at a charge of 0, by 1.55 and 2.12 eV in PBEsol. Its other charges were started only there, and on another site its levels may differ.", "The remaining notes are on the crystal's structure and ground state.", "The gap in r²SCAN+rVV10 is typically 20 to 30% too narrow, by our tests."], "caution": "Some of these results are doubtful; see the notes after them.", "structure": {"cell": {"a": 12.557, "b": 18.567, "c": 5.943, "beta": 113.77}, "sites": [["Mg", "4e", 0, 0.0246, 0.25], ["H", "8f", 0.0173, 0.1642, 0.1398], ["H", "8f", 0.0685, 0.3651, 0.4327], ["H", "8f", 0.1364, 0.1075, 0.7157], ["H", "8f", 0.1946, 0.3123, 0.1996], ["H", "8f", 0.2361, 0.4464, 0.5176], ["C", "8f", 0.1206, 0.335, 0.8118], ["C", "8f", 0.1325, 0.3721, 0.6192], ["C", "8f", 0.1893, 0.0739, 0.0919], ["C", "8f", 0.2024, 0.1124, 0.9011], ["C", "8f", 0.2033, 0.3427, 0.0522], ["C", "8f", 0.2264, 0.4174, 0.6665], ["O", "4e", 0, 0.1319, 0.25], ["O", "8f", 0.0213, 0.2396, 0.9747], ["O", "8f", 0.0985, 0.0308, 0.0469], ["S", "4e", 0, 0.721, 0.25]], "relaxed_in": "r²SCAN+rVV10", "starting_structure": "a measured one from the Crystallography Open Database"}, "values": {"stable_charges": null, "transition_levels": null, "formation_energy_with_fermi_level_at_valence_band_top_eV": null, "formation_energy_with_fermi_level_in_mid_gap_eV": null}, "ground_state": {"method": "r²SCAN+rVV10", "program": "our DFT code", "energy_above_hull_meV_per_atom": 212, "magnetic_order": "none"}, "notes_on_the_results": {"notes": ["The band edges are HSE06's, by our DFT code, 4.2 eV apart. Aligned by the mean electrostatic potential, HSE06's valence-band top lies 0.39 eV below r²SCAN+rVV10's, and its conduction-band bottom 0.34 eV above r²SCAN+rVV10's, whose gap is 3.45 eV with the supercell's settings. Unless it is said below, a deep level stays put while those edges move, so its depth changes by that edge's shift.", "The defect's levels aren't settled, since at a charge of −2 the whole cell rearranged. Started from the same rearrangement, the perfect supercell gains nothing that matters in PBEsol, so the rearrangement is the defect's own, and reaches too far for this cell.", "The study goes on without counting those runs of the defect, so none of the numbers below is settled. That leaves no calculated state at a charge of −2, though one there may be stable. It may lie far lower, so any formation energy below may be far too high, and any charge beyond those that were calculated is a guess. The states that are counted give no level in the gap.", "At a charge of 0, its nearest S (at first 1.45 Å away) moves about 0.1 Å inwards, and its nearest H (at first 1.72 Å away) moves about 0.05 Å outwards.", "Formation energy, not settled: 0.00 eV with the Fermi level in mid-gap (0.00 eV at the valence-band top and 0.00 eV at the conduction-band bottom), with a chemical potential, counted from the element at 0 K, of −2.56 eV for O, in equilibrium with elemental C, solid CH₄ from the Materials Project and solid H₂O from the Materials Project. By these energies the crystal can't form from H₂ and O₂ at 1000 K and 1 bar (−0.71 eV for H and −1.10 eV for O), so, of the growths that its competing phases allow, the one that needs the least of those gases is taken, whether or not it is the best. These energies put the crystal 212 meV per atom above its competing phases of other formulas, so it is taken as level with them, which narrows the chemical potentials' range or fixes them.", "At a charge of −2 at least one starting structure didn't settle, or rearranged the whole cell, and is left out.", "These further numbers aren't settled. A state at a charge of −2 isn't counted, since the whole cell rearranged. If it is counted, then by r²SCAN+rVV10's own states, at 0 and −2, the uncounted state at a charge of −2 misses being stable by 0.76 eV."]}, "run_times": {"this_property": ["Our DFT code, r²SCAN single point, 2 runs (58 atoms): 7 s (16 k-points) and 17 s (72 k-points) on 16 vCPUs (AMD EPYC).", "Our DFT code, r²SCAN single point with band energies, 3 runs (58 atoms, 16 k-points): from 14 s (bands at 25 k-points) to 50 s (bands at 64 k-points) on 16 vCPUs, summing to 91 s.", "Our DFT code, HSE06 single point with band energies (58 atoms, 10 k-points, bands at 6 k-points): 4.1 min on 16 vCPUs (AMD EPYC).", "Our DFT code, r²SCAN single point with band energies (58 atoms, 45 k-points, bands at 4 k-points): 13 s on 16 vCPUs (AMD EPYC).", "Our DFT code, r²SCAN DFPT Γ-point phonons, permittivity and Born charges with their ground state (58 atoms, 16 k-points, further k-points of its own for the field's response): 2.2 min on 16 vCPUs (AMD EPYC).", "pydefect, finite-size charge corrections, 12 runs: 2 to 4 s each on 4 vCPUs, summing to 37 s.", "Its runs, timed or not, include those on the perfect crystal, and any on an element, but not those behind its hull of competing phases."]}}